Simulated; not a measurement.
{"formula": "Mg2AlVO6", "space_group": "R3", "property": "electronic permittivity and Born charges", "method": {"name": "HSE06 perturbation theory, with the ions held, on the structure from r²SCAN", "program": "dft", "known_error": "In our tests of HSE06 on 19 crystals without moments, the electronic permittivity was typically 2% from the measured one, and at worst 35% too low."}, "notes": ["The indices and the reflectance, at normal incidence, hold well below the gap and above the vibrations, and the polarisability is by Clausius and Mossotti's relation. A single permittivity is a mean over directions, and the single index and the reflectance follow from the mean electronic permittivity. The principal indices are listed lowest first, and the birefringence is their spread.", "Tensors have x along a and y in the plane of a and b, and a Born tensor is that of the atom at its site's listed position, with a row for each direction of the field. An element's sites are numbered in the structure's order.", "The structure's stability wasn't tested in HSE06.", "The remaining notes are on the crystal's structure and ground state.", "In our tests on thirteen oxides of pentavalent V, the gap in r²SCAN was from 13% narrower than the measured one to 30% wider, and more often wider."], "structure": {"cell": {"a": 4.979, "c": 13.22}, "sites": [["Mg", "3a", 0, 0, 0], ["Mg", "3a", 0, 0, 0.4904], ["Al", "3a", 0, 0, 0.7127], ["V", "3a", 0, 0, 0.2098], ["O", "9b", 0.0509, 0.7027, 0.7738], ["O", "9b", 0.0534, 0.3372, 0.2735]], "relaxed_in": "r²SCAN", "starting_structure": "a calculated one from the Alexandria database"}, "values": {"electronic_permittivity": 4.42, "refractive_index": 2.1, "principal_refractive_indices": [2.088, 2.108, 2.108], "birefringence": 0.019, "reflectance_below_the_gap": 0.126, "electronic_polarisability_Å3_per_formula_unit": 12.0, "electronic_permittivity_tensor": [[4.44, 0, 0], [0, 4.44, 0], [0, 0, 4.36]], "born_charges_e": [{"site": "Mg1", "mean": 2.19, "tensor": [[2.03, 0.43, 0], [-0.43, 2.03, 0], [0, 0, 2.53]]}, {"site": "Mg2", "mean": 2.07, "tensor": [[2.36, -0.08, 0], [0.08, 2.36, 0], [0, 0, 1.48]]}, {"site": "Al", "mean": 3.9, "tensor": [[3.83, -0.94, 0], [0.94, 3.83, 0], [0, 0, 4.04]]}, {"site": "V", "mean": 5.66, "tensor": [[5.99, 0.4, 0], [-0.4, 5.99, 0], [0, 0, 4.99]]}, {"site": "O1", "mean": -2.26, "tensor": [[-2.65, 0.19, -0.77], [0.07, -1.77, 0.27], [-0.79, 0.32, -2.36]]}, {"site": "O2", "mean": -2.35, "tensor": [[-1.65, 0.65, 0.34], [0.64, -3.4, -1.07], [0.51, -1.16, -1.99]]}]}, "ground_state": {"method": "r²SCAN", "program": "dft", "energy_above_hull_meV_per_atom": 113, "magnetic_order": "none"}, "run_times": {"this_property": ["HSE06 single point (10 atoms, 4×4×4 k-mesh): 9 s on 16 vCPUs (Intel Xeon).", "HSE06 DFPT permittivity and Born charges with their ground state (10 atoms, 4×4×4 k-mesh, further k-points of its own for the field's response): 37 s on 16 vCPUs (Intel Xeon).", "Together these used 12 vCPU-minutes."]}}